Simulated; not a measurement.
{"molecule": "OsO2F2", "what": "How difluorodioxoosmium ionises, takes up an electron and breaks into ions, in the gas", "formula": "F2O2Os", "about": "Each species is calculated as one molecule in vacuum, in its lowest form found. Molecules are chosen to fill series, and some have never been made.", "series": ["The ions of MO2F2, in the gas", "The ions of OsOₙF2, in the gas", "The ions of OsO2Fₙ, in the gas", "Ions by the loss of O from MO2F2, in the gas", "Ions by the loss of O from OsOₙF2, in the gas", "Ions by the loss of O from OsO2Fₙ, in the gas", "Ions by the loss of F from MO2F2, in the gas", "Ions by the loss of F from OsOₙF2, in the gas"], "method": {"program": "PySCF 2.15.1, with density fitting. Our own code converges most of its orbitals, by direct minimisation, moves the atoms, and does some of its sums in a faster order.", "structures": "Relaxed in ωB97X-D3(BJ) and def2-TZVP (def2-SVP on C and H past 12 atoms), with core potentials beyond Kr, and with diffuse s and p functions for an anion. Differences of its forces gave the harmonic vibrations. Hirshfeld's charges and spins rest on spherical, spin-restricted Hartree–Fock atoms in their ground configurations, with fractional fillings.", "search": "A neutral's shapes, conformers and spins were searched with the learned potential OrbMol-v2, and then with DFT. Each ion was relaxed in its likely spins, first in def2-SVP, from the neutral's structure, from forms that the potential proposed and, with up to 8 atoms, from stretched and bent ones. It's the lowest form that any start reached, even if its bonds changed. Other isomers weren't searched for, and may lie lower.", "energies": "Differences of single points on those structures, with all electrons and scalar relativity (X2C), in x2c-TZVPPall with diffuse s, p and d functions (on H, x2c-TZVPall with a diffuse s). Each electronic state is the lowest found in ωB97X-D3(BJ), and the other methods start from it. Open shells are unrestricted, and so is a singlet where that was found to lower it. The main method is ωB97M-V, whose VV10 term is added after convergence, and B2GP-PLYP is a double hybrid. Each species has the spin that is lowest in ωB97M-V, unless all three other functionals put another lower. PBE0, and r²SCAN more so, tend to spread a hole or an extra electron too widely, which makes such ions too stable. An anion counts only if it holds its electron, in ωB97M-V and at its own structure, since the energy of one that doesn't depends on the basis.", "CCSD(T)": "On BHandHLYP's determinant of the same state, in x2c-QZVPPall with diffuse s to f functions (on H, x2c-TZVPPall with diffuse s and p). The empty orbitals are cut to the natural ones with fillings over about 10⁻⁴, and MP2 adds the rest. The valence is correlated, with the outer core of groups 1 to 12 and the filled d shell of groups 13 and 14. It isn't extrapolated to a complete basis.", "shared_terms": "Every method's value includes the same spin–orbit shift, from two-component X2C with Boettger's screening, in a split-valence basis, with 30% exact and 70% non-collinear Slater exchange, whose spin part is scaled where a transition metal's spin would otherwise change. In tests that scaling itself lowered a state by up to 0.14 eV (2% of an ionisation energy), and which states had it isn't recorded. The shift can also miss much of a degenerate level's lowering, which matters most in small radicals of heavy metals. Adiabatic values and thresholds are for 0 K, with the same unscaled zero-point energies. Vertical ones have none. An affinity is positive where the anion lies below the neutral."}, "checks_against_measurements": ["On 24 measured vertical ionisation energies of transition metals' compounds (d⁰ and d¹⁰ halides and oxides, metallocenes and two carbonyls), ωB97M-V is off by a mean of 0.22 eV (2.3%), which passes the limit of 5% that was set beforehand, as do its trends. It had no case like this one, so this counts as unchecked.", "On 23 measured adiabatic ionisation energies of transition metals' compounds (small oxides, carbonyls, Cp compounds and three monofluorides), ωB97M-V is off by a mean of 0.22 eV (2.9%), which passes the limit of 5% that was set beforehand, as do its trends. It had no case like this one, so this counts as unchecked.", "On 36 measured adiabatic electron affinities of transition metals' compounds (mostly oxides and carbonyls, with only two halides), ωB97M-V is off by a mean of 0.20 eV (9.8%), which passes the limit of 12% that was set beforehand, as do its trends. It had no case like this one, so this counts as unchecked.", "On 14 measured vertical detachment energies (two thirds of them of metal halides' closed-shell anions), ωB97M-V is off by a mean of 0.13 eV (2.7%), but that is too few to judge. It gave no value for 1 more. Its mean signed error is -2.0%, and its largest is 0.22 eV. Its differences between related molecules are 17% off, and 5 of the 5 that are clearly not zero have the right sign. The other methods' mean errors are PBE0-D3(BJ) 11.1% on 14, r²SCAN-D4 15.0% on 14, B2GP-PLYP-D3(BJ) 5.4% on 14, CCSD(T) 1.2% on 14.", "On 16 measured thresholds of dissociative ionisation (of halomethanes, three hydrides and three carbonyls), ωB97M-V is off by a mean of 0.25 eV (2.1%), which passes the limit of 3% that was set beforehand, as do its trends. It had no case like this one, so this counts as unchecked.", "Vertical affinities and the other thresholds have no check of their own."], "check_of_the_search": "120 of these molecules, of up to 25 atoms, were drawn at random and calculated again from other starts, with twice the search. Of 63 main-group ones, 59 kept their ionisation energies and adiabatic affinity within 0.05 eV (about 0.5% of an ionisation energy), and in 1 a value changed by over 0.2 eV or only one search found the ion. Of 57 with a transition metal, 54 kept their ionisation energies and adiabatic affinity within 0.05 eV (about 0.5% of an ionisation energy), and in none a value changed by over 0.2 eV or only one search found the ion.", "check_in_a_second_code": "Psi4 1.11 repeated ωB97M-V's single points for 56 small molecules drawn at random, from its own first guess and with no search for the electronic state. Of 99 adiabatic ionisation energies and affinities, 88 agree within 0.02 eV (about 0.2% of an ionisation energy, or 1% of an affinity), and 9 differ by over 0.1 eV. In 8 of those Psi4's total energies are the higher, as they would be if it stopped in a higher state. The median difference is 0.3 meV. ", "doubts": ["Some of these results are doubtful; see the notes after them."], "ionisation": {"vertical_ionisation_energy": {"eV": {"ωB97M-V": 11.06, "PBE0-D3(BJ)": 10.82, "r²SCAN-D4": 10.43, "B2GP-PLYP-D3(BJ)": 10.66, "CCSD(T)": 10.76}, "agreement": "They agree on its sign, and span 0.63 eV (6% of ωB97M-V's).", "of_which_eV": {"spin–orbit": 0.1}}, "adiabatic_ionisation_energy": {"eV": {"ωB97M-V": 10.61, "PBE0-D3(BJ)": 10.38, "r²SCAN-D4": 10.1, "B2GP-PLYP-D3(BJ)": 10.29, "CCSD(T)": 10.46}, "agreement": "They agree on its sign, and span 0.51 eV (5% of ωB97M-V's).", "of_which_eV": {"zero-point": 0.01, "spin–orbit": 0.07}}, "the_ion's_relaxation_from_the_neutral's_structure_in_ωB97M-V_eV": -0.42, "the_orbital_that_is_emptied_in_ωB97M-V": {"percent_on": {"Os 5d": 58, "F 2p": 20, "O 2p": 14, "Os 6s": 6}, "rms_radius_Å": 1.4, "without_that_electron_it_is_a": "doublet"}}, "attachment": {"vertical_electron_affinity": {"eV": {"ωB97M-V": 2.31, "PBE0-D3(BJ)": 2.21, "r²SCAN-D4": 1.95, "B2GP-PLYP-D3(BJ)": 1.85, "CCSD(T)": 2.0}, "agreement": "They agree on its sign, and span 0.46 eV (20% of ωB97M-V's).", "of_which_eV": {"spin–orbit": 0.0}}, "adiabatic_electron_affinity": {"eV": {"ωB97M-V": 3.03, "PBE0-D3(BJ)": 2.95, "r²SCAN-D4": 2.95, "B2GP-PLYP-D3(BJ)": 2.9, "CCSD(T)": 3.07}, "agreement": "They agree on its sign, and span 0.17 eV (6% of ωB97M-V's).", "of_which_eV": {"zero-point": 0.04, "spin–orbit": -0.06}}, "anion's_vertical_detachment_energy": {"eV": {"ωB97M-V": 4.11, "PBE0-D3(BJ)": 3.99, "r²SCAN-D4": 3.72, "B2GP-PLYP-D3(BJ)": 3.58, "CCSD(T)": 3.76}, "agreement": "They agree on its sign, and span 0.53 eV (13% of ωB97M-V's).", "of_which_eV": {"spin–orbit": -0.05}}, "the_ion's_relaxation_from_the_neutral's_structure_in_ωB97M-V_eV": -0.75, "the_extra_electron's_orbital_in_the_relaxed_anion_in_ωB97M-V": {"percent_on": {"Os 5d": 56, "O 2p": 29, "F 2p": 12}, "rms_radius_Å": 1.4, "without_that_electron_it_is_a": "singlet"}}, "breaking": {"a_threshold_is": "The least energy that an electron has to bring, for two parts at rest in their lowest forms. An ion can appear later than that, since no barrier or rate of breaking is calculated, and attachment happens only at the molecule's resonances, which aren't calculated either. A negative threshold means that the step gives out energy. To break a bond into neutrals or an ion pair, an electron usually has to excite the molecule first, which can take several eV more than the energy given. Only the breaks that are listed were calculated, and another, such as one within a ligand or the loss of H2 or HX, may need less.", "breaks": [{"parts": [{"species": "OsOF2", "name": "difluorooxoosmium", "spins": {"OsOF2": "singlet", "OsOF2⁺": "doublet", "OsOF2⁻": "doublet"}, "in_ωB97M-V_eV": {"adiabatic ionisation energy": 9.94, "adiabatic electron affinity": 2.32}}, {"species": "O", "name": "oxygen atom", "spins": {"O": "triplet", "O⁺": "quartet", "O⁻": "doublet"}, "in_ωB97M-V_eV": {"adiabatic ionisation energy": 13.79, "adiabatic electron affinity": 1.47}}], "thresholds": [{"bond dissociation energy at 0 K": "OsO2F2 → OsOF2 + O", "eV": {"ωB97M-V": 4.43, "PBE0-D3(BJ)": 4.64, "r²SCAN-D4": 5.18, "B2GP-PLYP-D3(BJ)": 4.89, "CCSD(T)": 4.68}, "agreement": "They agree on its sign, and span 0.75 eV (17% of ωB97M-V's).", "of_which_eV": {"zero-point": -0.1, "spin–orbit": 0.05}}, {"dissociative ionisation": "e⁻ + OsO2F2 → OsOF2⁺ + O + 2 e⁻", "eV": {"ωB97M-V": 14.37, "PBE0-D3(BJ)": 14.44, "r²SCAN-D4": 14.72, "B2GP-PLYP-D3(BJ)": 14.8, "CCSD(T)": 14.58}, "agreement": "They agree on its sign, and span 0.43 eV (3% of ωB97M-V's).", "of_which_eV": {"zero-point": -0.09, "spin–orbit": -0.07}, "dissociation_energy_of_OsO2F2⁺_into_these_in_ωB97M-V_eV": 3.76}, {"dissociative ionisation": "e⁻ + OsO2F2 → OsOF2 + O⁺ + 2 e⁻", "eV": {"ωB97M-V": 18.22, "PBE0-D3(BJ)": 18.47, "r²SCAN-D4": 18.87, "B2GP-PLYP-D3(BJ)": 18.54, "CCSD(T)": 18.18}, "agreement": "They agree on its sign, and span 0.69 eV (4% of ωB97M-V's).", "of_which_eV": {"zero-point": -0.1, "spin–orbit": 0.05}, "dissociation_energy_of_OsO2F2⁺_into_these_in_ωB97M-V_eV": 7.61}, {"dissociative attachment": "e⁻ + OsO2F2 → OsOF2⁻ + O", "eV": {"ωB97M-V": 2.12, "PBE0-D3(BJ)": 2.37, "r²SCAN-D4": 2.91, "B2GP-PLYP-D3(BJ)": 2.68, "CCSD(T)": 2.37}, "agreement": "They agree on its sign, and span 0.79 eV (37% of ωB97M-V's).", "of_which_eV": {"zero-point": -0.13, "spin–orbit": 0.01}, "dissociation_energy_of_OsO2F2⁻_into_these_in_ωB97M-V_eV": 5.15}, {"dissociative attachment": "e⁻ + OsO2F2 → OsOF2 + O⁻", "eV": {"ωB97M-V": 2.96, "PBE0-D3(BJ)": 3.28, "r²SCAN-D4": 3.69, "B2GP-PLYP-D3(BJ)": 3.51, "CCSD(T)": 3.29}, "agreement": "They agree on its sign, and span 0.73 eV (25% of ωB97M-V's).", "of_which_eV": {"zero-point": -0.1, "spin–orbit": 0.05}, "dissociation_energy_of_OsO2F2⁻_into_these_in_ωB97M-V_eV": 6.0}, {"ion pair": "e⁻ + OsO2F2 → OsOF2⁺ + O⁻ + e⁻", "eV": {"ωB97M-V": 12.9, "PBE0-D3(BJ)": 13.07, "r²SCAN-D4": 13.23, "B2GP-PLYP-D3(BJ)": 13.42, "CCSD(T)": 13.19}, "agreement": "They agree on its sign, and span 0.52 eV (4% of ωB97M-V's).", "of_which_eV": {"zero-point": -0.09, "spin–orbit": -0.07}}]}, {"parts": [{"species": "OsO2F", "name": "fluorodioxoosmium", "spins": {"OsO2F": "doublet", "OsO2F⁺": "singlet", "OsO2F⁻": "singlet"}, "in_ωB97M-V_eV": {"adiabatic ionisation energy": 10.31, "adiabatic electron affinity": 2.64}}, {"species": "F", "name": "fluorine atom", "spins": {"F": "doublet", "F⁺": "triplet", "F⁻": "singlet"}, "in_ωB97M-V_eV": {"adiabatic ionisation energy": 17.43, "adiabatic electron affinity": 3.34}}], "thresholds": [{"bond dissociation energy at 0 K": "OsO2F2 → OsO2F + F", "eV": {"ωB97M-V": 3.36, "PBE0-D3(BJ)": 3.35, "r²SCAN-D4": 3.57, "B2GP-PLYP-D3(BJ)": 3.39, "CCSD(T)": 3.35}, "agreement": "They agree on its sign, and span 0.22 eV (7% of ωB97M-V's).", "of_which_eV": {"zero-point": -0.08, "spin–orbit": 0.05}}, {"dissociative ionisation": "e⁻ + OsO2F2 → OsO2F⁺ + F + 2 e⁻", "eV": {"ωB97M-V": 13.67, "PBE0-D3(BJ)": 13.63, "r²SCAN-D4": 13.72, "B2GP-PLYP-D3(BJ)": 13.41, "CCSD(T)": 13.46}, "agreement": "They agree on its sign, and span 0.31 eV (2% of ωB97M-V's).", "of_which_eV": {"zero-point": -0.06, "spin–orbit": -0.02}, "dissociation_energy_of_OsO2F2⁺_into_these_in_ωB97M-V_eV": 3.06}, {"dissociative ionisation": "e⁻ + OsO2F2 → OsO2F + F⁺ + 2 e⁻", "eV": {"ωB97M-V": 20.79, "PBE0-D3(BJ)": 20.78, "r²SCAN-D4": 21.09, "B2GP-PLYP-D3(BJ)": 20.76, "CCSD(T)": 20.68}, "agreement": "They agree on its sign, and span 0.41 eV (2% of ωB97M-V's).", "of_which_eV": {"zero-point": -0.08, "spin–orbit": 0.05}, "dissociation_energy_of_OsO2F2⁺_into_these_in_ωB97M-V_eV": 10.18}, {"dissociative attachment": "e⁻ + OsO2F2 → OsO2F⁻ + F", "eV": {"ωB97M-V": 0.72, "PBE0-D3(BJ)": 0.86, "r²SCAN-D4": 1.28, "B2GP-PLYP-D3(BJ)": 0.94, "CCSD(T)": 0.76}, "agreement": "They agree on its sign, and span 0.56 eV (78% of ωB97M-V's).", "of_which_eV": {"zero-point": -0.09, "spin–orbit": 0.08}, "dissociation_energy_of_OsO2F2⁻_into_these_in_ωB97M-V_eV": 3.75}, {"dissociative attachment": "e⁻ + OsO2F2 → OsO2F + F⁻", "eV": {"ωB97M-V": 0.03, "PBE0-D3(BJ)": 0.13, "r²SCAN-D4": 0.28, "B2GP-PLYP-D3(BJ)": 0.03, "CCSD(T)": 0.01}, "agreement": "They leave its sign open, as one is within 0.05 eV of zero, and span 0.27 eV.", "of_which_eV": {"zero-point": -0.08, "spin–orbit": 0.05}, "dissociation_energy_of_OsO2F2⁻_into_these_in_ωB97M-V_eV": 3.06}, {"ion pair": "e⁻ + OsO2F2 → OsO2F⁺ + F⁻ + e⁻", "eV": {"ωB97M-V": 10.34, "PBE0-D3(BJ)": 10.41, "r²SCAN-D4": 10.43, "B2GP-PLYP-D3(BJ)": 10.05, "CCSD(T)": 10.12}, "agreement": "They agree on its sign, and span 0.38 eV (4% of ωB97M-V's).", "of_which_eV": {"zero-point": -0.06, "spin–orbit": -0.02}}]}], "notes": ["In ωB97M-V the lowest dissociative ionisation here is e⁻ + OsO2F2 → OsO2F⁺ + F + 2 e⁻, at 13.67 eV. It's the lowest in the other methods too.", "In ωB97M-V the lowest dissociative attachment here is e⁻ + OsO2F2 → OsO2F + F⁻, at 0.03 eV. It's the lowest in the other methods too."]}, "structures": [{"species": "OsO2F2", "spin": "singlet", "spins_relaxed": ["singlet", "triplet"], "starts_relaxed": {"by the learned potential": 22, "by DFT": 10}, "in_ωB97X-D3(BJ)": {"parts": [{"part": "Os", "count": 1, "Hirshfeld_charge_e": 0.82}, {"part": "O", "count": 2, "distances_Å": {"Os–O": 1.665}, "Hirshfeld_charge_e": -0.21}, {"part": "F", "count": 2, "distances_Å": {"Os–F": 1.871}, "Hirshfeld_charge_e": -0.2}], "angles_degrees": {"F–Os–F": [79], "F–Os–O": [112], "O–Os–O": [121]}, "zero_point_energy_eV": 0.296, "harmonic_wavenumbers_cm⁻¹": "119 241 246 276 351 667 706 1048 1116", "atoms_Å": "Os 0.000 0.000 0.000; O -1.027 -0.203 -1.295; O -0.532 0.717 1.406; F 1.688 0.614 -0.522; F 1.044 -1.518 0.326"}}, {"species": "OsO2F2⁺", "spin": "doublet", "⟨S²⟩_in_ωB97M-V": 0.75, "starts_relaxed": {"by the learned potential": 22, "by DFT": 9}, "in_ωB97X-D3(BJ)": {"parts": [{"part": "Os", "count": 1, "Hirshfeld_charge_e": 1.18, "Hirshfeld_spin": 0.64}, {"part": "O", "count": 2, "distances_Å": {"Os–O": 1.647}, "Hirshfeld_charge_e": -0.04, "Hirshfeld_spin": 0.06}, {"part": "F", "count": 2, "distances_Å": {"Os–F": 1.808}, "Hirshfeld_charge_e": -0.05, "Hirshfeld_spin": 0.12}], "angles_degrees": {"F–Os–F": [93], "F–Os–O": [112], "O–Os–O": [115]}, "zero_point_energy_eV": 0.311, "harmonic_wavenumbers_cm⁻¹": "184 210 226 249 348 762 787 1097 1150", "atoms_Å": "Os 0.000 0.000 0.000; O -1.100 -0.161 -1.215; O -0.576 0.707 1.371; F 1.524 0.785 -0.576; F 0.841 -1.560 0.356"}}, {"species": "OsO2F2⁻", "spin": "doublet", "⟨S²⟩_in_ωB97M-V": 0.76, "spins_relaxed": ["doublet", "quartet"], "starts_relaxed": {"by the learned potential": 26, "by DFT": 11}, "in_ωB97X-D3(BJ)": {"parts": [{"part": "Os", "count": 1, "Hirshfeld_charge_e": 0.41, "Hirshfeld_spin": 0.65}, {"part": "O", "count": 2, "distances_Å": {"Os–O": 1.696}, "Hirshfeld_charge_e": -0.35, "Hirshfeld_spin": 0.12}, {"part": "F", "count": 2, "distances_Å": {"Os–F": 1.96}, "Hirshfeld_charge_e": -0.35, "Hirshfeld_spin": 0.05}], "angles_degrees": {"F–Os–F": [77], "F–Os–O": [87, 164], "O–Os–O": [110]}, "zero_point_energy_eV": 0.26, "harmonic_wavenumbers_cm⁻¹": "64 219 276 302 393 452 566 883 1041", "atoms_Å": "Os 0.000 0.000 0.000; O -0.741 0.985 -1.165; O -1.087 -0.307 1.265; F 1.588 0.031 -1.149; F 1.288 -1.093 0.993"}}], "notes_on_the_results": {"doubts": ["CCSD(T) is unsure, since its triples move it by 0.70 eV for e⁻ + OsO2F2 → OsOF2⁻ + O (and over 0.6 eV for 2 more thresholds)."]}, "run_times": ["search over shapes, conformers and spins, with the learned potential OrbMol-v2, 3 runs (4 to 5 atoms): 15 to 23 s each on 4 vCPUs (AMD EPYC, Intel Xeon).", "ωB97X-D3(BJ) relaxations of a neutral species, with its vibrations, and its single points in four functionals and with spin–orbit coupling, and its ions at that structure, its Hartree–Fock orbitals and its dipole in small fields, in PySCF, 5 runs (1 to 5 atoms): 14 to 1,253 s each on 4 vCPUs (AMD EPYC).", "CCSD(T) in a quadruple-zeta basis, in PySCF, 18 runs (4 to 5 atoms): 78 to 1,330 s each on 16 vCPUs (AMD EPYC, Intel Xeon).", "search over the ions' shapes, conformers and spins, with the learned potential OrbMol-v2, 3 runs (4 to 5 atoms): 19 to 46 s each on 4 vCPUs (AMD EPYC).", "ωB97X-D3(BJ) relaxations of a cation, with its vibrations, and its single points in four functionals and with spin–orbit coupling, in PySCF, 5 runs (1 to 5 atoms): 7 to 807 s each on 4 vCPUs (AMD EPYC).", "ωB97X-D3(BJ) relaxations of an anion, with its vibrations, and its single points in four functionals and with spin–orbit coupling, in PySCF, 5 runs (1 to 5 atoms): 10 to 1,184 s each on 4 vCPUs (AMD EPYC, Intel Xeon).", "CCSD(T) in a quadruple-zeta basis, in PySCF, 6 runs (1 atoms): 5 to 10 s each on 4 vCPUs (AMD EPYC)."]}